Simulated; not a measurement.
{"series": "Selective deposition: a layer of each inhibitor on bare Co(0001)", "what_changes": "the inhibitor", "about": "These values are gathered from the members' own records, and the series may have further members that aren't given here. A pair of members is compared in the methods that have both. The methods disagree on it if two put it in opposite orders, each by more than any stated margin, and it's otherwise too close to tell if one is within that margin. Signs are counted likewise. A percentage is null where the mean size is within the margin. Agreement between methods doesn't show that they're right.", "quantities": [{"quantity": "the energy of adding the first molecule, in eV", "methods_and_checks": ["Plane-wave PAW DFT on slabs in the DFT code, with no zero-point terms. Learned potentials proposed the packings, r²SCAN+rVV10 relaxed them, and any other method is a single point on those. Each energy is that of its own equation, and the full layer is by our own criterion. A lower packing may exist. This method's transition states missed our check against measurements: r²SCAN+rVV10 put 18 of 19, mostly of small molecules on silicon and metals, lower against the gas than experiments do, and was off by 0.38 eV on average (76% of their mean size, or 3.7 decades in a rate at 250 °C), and rev-vdW-DF2 by 0.30 eV (59%). A second check judged r²SCAN+rVV10's mean errors by pass marks that we fixed beforehand. Its measurements are mostly of small molecules, and its desorptions mostly of weakly bound ones, near 200 K. The 55 free-energy barriers to desorption from metals were 22% off, mostly too high, which passes, but is no better than guessing one value for all (rev-vdW-DF2 was 30% off, mostly too low, and misses). Without Au and Ag r²SCAN+rVV10's error is 32%, which would miss. The 31 on bare oxides and graphite were 18% off, which passes (rev-vdW-DF2 was 29% off, and misses). The 20 prefactors of desorption were 1.5 decades off, mostly too high, which only just passes, but is no better than guessing one value for all. The 16 free-energy barriers to a first reaction on metals were 26% off, mostly too low, which misses (rev-vdW-DF2 was 26% off, mostly too low, and misses). The 14 free-energy barriers to a layer's decomposition on metals were 51% off, mostly too high, which misses, and is no better than guessing one value for all (rev-vdW-DF2 was 50% off, and misses). The worst was four times too high, in a perfect layer that left its fragments no free site, and 3 more layers gave no value. The 10 chances that a precursor reacts at a collision were 4.2 decades off, too high in 8, which misses, and is no better than guessing one value for all (rev-vdW-DF2 was 4.0 decades off, too high in 8, and misses). About half of those references are our estimates from the dose that saturates a face, whereas the calculation is for its best site. The 12 chances that H₂ or CH₄ reacts at a collision with a metal were 1.6 decades off, too high in 12, which passes (rev-vdW-DF2 was 1.0 decades off, too high in 10, and passes). The 43 full layers' densities were 27% off, which misses. On metals the outcome was right for 42 of 43 molecules that react on heating, and 18 of 27 that leave whole, which misses. Another 5 of its slowest cases hadn't ended. No rate was checked for a precursor of Mo, Ru or Hf, on a native oxide, or for any precursor on a layer. These are calculated steps on ideal slabs, and no forecast of whether or where a film grows, even where the methods agree. A rule that we built on such steps called 22 of 50 published cases of selective deposition rightly (44%), where always saying “no selectivity” gets 25."], "members": [{"member": "AcOH [acetic acid]", "note": "AcOH → C₂H₃O₂* + ½ H₂ (scission of its O–H bond), up to 6.8 per nm².", "r²SCAN+rVV10": -1.2, "rev-vdW-DF2": -0.88, "optB88-vdW": -0.98, "RPBE": -0.07}, {"member": "BuPO₃H₂ [butylphosphonic acid]", "note": "BuPO₃H₂ → PC₄H₁₀O₃* + ½ H₂ (scission of its O–H bond), up to 5.4 per nm².", "r²SCAN+rVV10": -2.06, "rev-vdW-DF2": -1.34, "optB88-vdW": -1.49, "RPBE": 0.14}, {"member": "BuSH [butanethiol]", "note": "BuSH → C₄H₉S* + ½ H₂ (scission of its S–H bond), up to 6.1 per nm².", "r²SCAN+rVV10": -2.1, "rev-vdW-DF2": -1.96, "optB88-vdW": -1.96, "RPBE": -0.8}, {"member": "Hacac [acetylacetone (enol)]", "note": "Hacac → C₅H₇O₂* + ½ H₂ (scission of its O–H bond), up to 2.7 per nm².", "r²SCAN+rVV10": -1.78, "rev-vdW-DF2": -1.13, "optB88-vdW": -1.17, "RPBE": 0.7}, {"member": "SiMe₂(NMe₂)₂ [bis(dimethylamino)dimethylsilane]", "note": "SiMe₂(NMe₂)₂ → SiC₆H₁₇N₂* + ½ H₂ (scission of one of its C–H bonds), up to 0.7 per nm². Its own record lists a doubt.", "r²SCAN+rVV10": -1.2, "rev-vdW-DF2": -0.86, "optB88-vdW": -0.88, "RPBE": 1.48}, {"member": "SiMe₃(NMe₂) [(dimethylamino)trimethylsilane]", "note": "SiMe₃(NMe₂) → SiC₅H₁₄N* + ½ H₂ (scission of one of its C–H bonds), up to 2.0 per nm².", "r²SCAN+rVV10": -0.89, "rev-vdW-DF2": -0.63, "optB88-vdW": -0.64, "RPBE": 1.02}, {"member": "aniline", "note": "aniline → C₆H₆N* + ½ H₂ (scission of its N–H bond), up to 2.0 per nm².", "r²SCAN+rVV10": -1.77, "rev-vdW-DF2": -1.46, "optB88-vdW": -1.27, "RPBE": 0.6}, {"member": "butanal", "note": "butanal → C₄H₇O* + ½ H₂ (scission of one of its C–H bonds), up to 6.1 per nm².", "r²SCAN+rVV10": -1.0, "rev-vdW-DF2": -0.88, "optB88-vdW": -0.9, "RPBE": 0.22}, {"member": "hexyne [3-hexyne]", "note": "hexyne → C₆H₉* + ½ H₂ (scission of one of its C–H bonds), up to 3.4 per nm².", "r²SCAN+rVV10": -2.38, "rev-vdW-DF2": -2.32, "optB88-vdW": -2.21, "RPBE": -0.74}]}, {"quantity": "the mean energy of adding a molecule, up to the full layer, in eV", "methods_and_checks": ["Plane-wave PAW DFT on slabs in the DFT code, with no zero-point terms. Learned potentials proposed the packings, r²SCAN+rVV10 relaxed them, and any other method is a single point on those. Each energy is that of its own equation, and the full layer is by our own criterion. A lower packing may exist. This method's transition states missed our check against measurements: r²SCAN+rVV10 put 18 of 19, mostly of small molecules on silicon and metals, lower against the gas than experiments do, and was off by 0.38 eV on average (76% of their mean size, or 3.7 decades in a rate at 250 °C), and rev-vdW-DF2 by 0.30 eV (59%). A second check judged r²SCAN+rVV10's mean errors by pass marks that we fixed beforehand. Its measurements are mostly of small molecules, and its desorptions mostly of weakly bound ones, near 200 K. The 55 free-energy barriers to desorption from metals were 22% off, mostly too high, which passes, but is no better than guessing one value for all (rev-vdW-DF2 was 30% off, mostly too low, and misses). Without Au and Ag r²SCAN+rVV10's error is 32%, which would miss. The 31 on bare oxides and graphite were 18% off, which passes (rev-vdW-DF2 was 29% off, and misses). The 20 prefactors of desorption were 1.5 decades off, mostly too high, which only just passes, but is no better than guessing one value for all. The 16 free-energy barriers to a first reaction on metals were 26% off, mostly too low, which misses (rev-vdW-DF2 was 26% off, mostly too low, and misses). The 14 free-energy barriers to a layer's decomposition on metals were 51% off, mostly too high, which misses, and is no better than guessing one value for all (rev-vdW-DF2 was 50% off, and misses). The worst was four times too high, in a perfect layer that left its fragments no free site, and 3 more layers gave no value. The 10 chances that a precursor reacts at a collision were 4.2 decades off, too high in 8, which misses, and is no better than guessing one value for all (rev-vdW-DF2 was 4.0 decades off, too high in 8, and misses). About half of those references are our estimates from the dose that saturates a face, whereas the calculation is for its best site. The 12 chances that H₂ or CH₄ reacts at a collision with a metal were 1.6 decades off, too high in 12, which passes (rev-vdW-DF2 was 1.0 decades off, too high in 10, and passes). The 43 full layers' densities were 27% off, which misses. On metals the outcome was right for 42 of 43 molecules that react on heating, and 18 of 27 that leave whole, which misses. Another 5 of its slowest cases hadn't ended. No rate was checked for a precursor of Mo, Ru or Hf, on a native oxide, or for any precursor on a layer. These are calculated steps on ideal slabs, and no forecast of whether or where a film grows, even where the methods agree. A rule that we built on such steps called 22 of 50 published cases of selective deposition rightly (44%), where always saying “no selectivity” gets 25."], "members": [{"member": "AcOH [acetic acid]", "note": "AcOH → C₂H₃O₂* + ½ H₂ (scission of its O–H bond), up to 6.8 per nm².", "r²SCAN+rVV10": -1.17, "rev-vdW-DF2": -0.89, "optB88-vdW": -1.05, "RPBE": 0.24}, {"member": "BuPO₃H₂ [butylphosphonic acid]", "note": "BuPO₃H₂ → PC₄H₁₀O₃* + ½ H₂ (scission of its O–H bond), up to 5.4 per nm².", "r²SCAN+rVV10": -2.03, "rev-vdW-DF2": -1.7, "optB88-vdW": -1.99, "RPBE": 0.33}, {"member": "BuSH [butanethiol]", "note": "BuSH → C₄H₉S* + ½ H₂ (scission of its S–H bond), up to 6.1 per nm².", "r²SCAN+rVV10": -1.93, "rev-vdW-DF2": -1.81, "optB88-vdW": -1.91, "RPBE": -0.39}, {"member": "Hacac [acetylacetone (enol)]", "note": "Hacac → C₅H₇O₂* + ½ H₂ (scission of its O–H bond), up to 2.7 per nm².", "r²SCAN+rVV10": -1.44, "rev-vdW-DF2": -0.97, "optB88-vdW": -1.05, "RPBE": 1.14}, {"member": "SiMe₂(NMe₂)₂ [bis(dimethylamino)dimethylsilane]", "note": "SiMe₂(NMe₂)₂ → SiC₆H₁₇N₂* + ½ H₂ (scission of one of its C–H bonds), up to 0.7 per nm². Its own record lists a doubt.", "r²SCAN+rVV10": -1.2, "rev-vdW-DF2": -0.86, "optB88-vdW": -0.88, "RPBE": 1.48}, {"member": "SiMe₃(NMe₂) [(dimethylamino)trimethylsilane]", "note": "SiMe₃(NMe₂) → SiC₅H₁₄N* + ½ H₂ (scission of one of its C–H bonds), up to 2.0 per nm².", "r²SCAN+rVV10": -0.72, "rev-vdW-DF2": -0.48, "optB88-vdW": -0.55, "RPBE": 1.31}, {"member": "aniline", "note": "aniline → C₆H₆N* + ½ H₂ (scission of its N–H bond), up to 2.0 per nm².", "r²SCAN+rVV10": -1.33, "rev-vdW-DF2": -1.19, "optB88-vdW": -1.03, "RPBE": 0.94}, {"member": "butanal", "note": "butanal → C₄H₇O* + ½ H₂ (scission of one of its C–H bonds), up to 6.1 per nm².", "r²SCAN+rVV10": -0.9, "rev-vdW-DF2": -0.77, "optB88-vdW": -0.88, "RPBE": 0.72}, {"member": "hexyne [3-hexyne]", "note": "hexyne → C₆H₉* + ½ H₂ (scission of one of its C–H bonds), up to 3.4 per nm².", "r²SCAN+rVV10": -1.91, "rev-vdW-DF2": -1.88, "optB88-vdW": -1.81, "RPBE": 0.13}]}]}